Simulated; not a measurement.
{"formula": "MgAu5Sb", "space_group": "P4/mmm", "property": "electric field gradients and quadrupole couplings", "method": {"name": "r²SCAN", "program": "dft", "known_error": "These runs use's own PAW data, which differ from the ground state's."}, "notes": ["The gradients are for atoms at rest. Vzz is the tensor's principal value of largest size. A coupling is the size of eQVzz/h, for the isotope's tabulated quadrupole moment Q (Stone, IAEA, INDC(NDS)-0833, 2021). A site's number counts its element's sites in the structure's order.", "Spin–orbit coupling is left out, which can move the gradients at and beside Au and Sb. In our tests it moved some heavy elements' by next to nothing, and Bi's in Bi₂Se₃ by over half."], "caution": "Some of these results are doubtful; see the notes after them.", "values": {"sites": {"Mg": {"Vzz_1e21_V_per_m2": -0.11, "asymmetry": 0.0, "isotope": "25Mg", "quadrupole_coupling_size_MHz": 0.518, "highest_NQR_line_MHz": 0.156}, "Au1": {"Vzz_1e21_V_per_m2": -9.51, "asymmetry": 0.0, "Vzz_axis": "along c", "isotope": "197Au", "quadrupole_coupling_size_MHz": 126, "highest_NQR_line_MHz": 62.9}, "Au2": {"Vzz_1e21_V_per_m2": 5.77, "asymmetry": 0.72, "Vzz_axis": "along c", "isotope": "197Au", "quadrupole_coupling_size_MHz": 76.3, "highest_NQR_line_MHz": 41.4}, "Sb": {"Vzz_1e21_V_per_m2": 8.45, "asymmetry": 0.0, "isotope": "121Sb", "quadrupole_coupling_size_MHz": 111, "highest_NQR_line_MHz": 33.3}}}, "structure": {"cell": {"a": 4.085, "c": 8.237}, "sites": [["Mg", "1a", 0, 0, 0], ["Au", "1c", 0.5, 0.5, 0], ["Au", "4i", 0, 0.5, 0.2498], ["Sb", "1d", 0.5, 0.5, 0.5]], "relaxed_in": "r²SCAN", "starting_structure": "a calculated one from the Alexandria database"}, "ground_state": {"method": "r²SCAN", "program": "dft", "energy_above_hull_meV_per_atom": 69, "magnetic_order": "none"}, "notes_on_the_results": {"notes": ["By Löwdin's projections in the DFT code, Au1's d orbitals hold 9.78 electrons, and dxy + dx²−y² − (dxz + dyz)/2 − dz² is +0.02, with z along the axis of Vzz; Au2's d orbitals hold 9.74 electrons, and dxy + dx²−y² − (dxz + dyz)/2 − dz² is +0.01, with z along the axis of Vzz. These counts move charge from anions to cations, so they compare only between sites with like neighbours, and to about 0.03 electron. A positive imbalance makes Vzz more positive, but uneven p orbitals, which aren't counted, often outweigh it.", "The gradient at Au1 and Au2 is less sure than the known error says. Those of linear gold(I) were 11 to 38% too small, and those of square-planar gold(III) up to 1.9 mm/s off, most of all where the measured one is near zero.", "At Mg and Sb, a coarser mesh of k-points may change the gradient by up to a quarter, or by 0.04 × 10²¹ V/m² where it is small."]}, "run_times": {"this_property": ["r²SCAN single point with electric field gradients (7 atoms, 2,744 k-points): 96 s on 4 vCPUs (Intel Xeon).", "r²SCAN single point with electric field gradients on a coarser k-mesh as a check (7 atoms, 1,352 k-points): 30 s on 4 vCPUs (Intel Xeon).", "r²SCAN single point (7 atoms, 648 k-points): 20 s on 4 vCPUs (AMD EPYC).", "Together these used 9.7 vCPU-minutes."]}}